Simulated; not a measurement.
{"formula": "Tl2HoErSe4", "space_group": "P2/m", "property": "band gap", "method": {"name": "HSE06, without phonons or spin–orbit coupling, but for the values that name the coupling", "program": "our DFT code", "known_error": "In our tests on six semiconductors with 4f electrons in the core, HSE06's gap was narrower than the measured one, mostly an edge of absorption, by 0.35 eV on average and by up to 0.6."}, "notes": ["HSE06's band edges were sought on its k-mesh, at points where the ground state's bands lie at or near their edges, and where its own levels pointed to a narrower gap. So a place that symmetry doesn't fix is usually taken from those bands, and is only rough.", "Real 4f levels can lie within the gap, and absorb light below it.", "Coordinates of k are in the reciprocal axes of the conventional cell.", "The remaining notes are on the crystal's structure and ground state.", "Ho and Er are calculated as trivalent, with their 4f electrons held in the core, so those moments and levels are left out. Their PAW files are pslibrary's, regenerated with an added f projector that was set by agreement with VASP.", "The ground state's values with spin–orbit coupling are our DFT code's without it, plus the changes that VASP finds in r²SCAN, since our DFT code can't add it with our PAW files that hold 4f electrons in the core."], "caution": "The crystal's structure or ground state is in some doubt; see the notes after the results.", "values": {"band_gap_eV": 1.64, "gap_type": "indirect", "valence_top_at": "zone-boundary point k = (0, 0, 0.5)", "conduction_bottom_at": "near k = (0.44, 0.44, −0.51)", "least_direct_gap_eV": 1.84, "least_direct_gap_at": "zone-boundary point k = (0, 0, 0.5)", "band_gap_with_spin_orbit_eV": 1.51, "least_direct_gap_with_spin_orbit_eV": 1.78}, "structure": {"cell": {"a": 7.101, "b": 4.1, "c": 8.055, "beta": 107.09}, "sites": [["Tl", "1a", 0, 0, 0], ["Tl", "1e", 0.5, 0.5, 0], ["Ho", "1f", 0, 0.5, 0.5], ["Er", "1g", 0.5, 0, 0.5], ["Se", "2m", 0.2358, 0, 0.7045], ["Se", "2n", 0.2663, 0.5, 0.296]], "relaxed_in": "r²SCAN+rVV10", "starting_structure": "a calculated one from the Alexandria database"}, "ground_state": {"method": "r²SCAN+rVV10", "program": "our DFT code", "energy_above_hull_meV_per_atom": 0, "band_gap_eV": 1.39, "band_gap_with_spin_orbit_eV": 1.26, "magnetic_order_without_4f_moments": "none"}, "notes_on_the_results": {"notes": ["The gap with spin–orbit coupling is HSE06's, less the 0.13 eV that the coupling takes from the gap in VASP's r²SCAN on this structure. That is only an estimate, and may be too wide, since VASP's band edges weren't searched for. The least direct gap with it is estimated in the same way. The coupling can't be added in our DFT code, since our PAW files with 4f electrons in the core are only scalar-relativistic.", "The remaining notes are on the crystal's structure and ground state.", "The ground state's band edges weren't searched for again with spin–orbit coupling, so its gap with that may be too wide."]}, "run_times": {"this_property": ["Our DFT code, HSE06 single point with band energies (8 atoms, 72 k-points, bands at 4 k-points): 3.7 min on 16 vCPUs (Intel Xeon)."]}}